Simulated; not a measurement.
{"formula": "Ca2NiAl3", "space_group": "R-3m", "property": "electric field gradients and quadrupole couplings", "method": {"name": "r²SCAN", "program": "our DFT code", "known_error": "In our tests on 74 crystals, 83 quadrupole couplings of various elements lay typically 10% from the measured ones, and within 25% four times in five, though small ones can be far off."}, "notes": ["The gradients are for atoms at rest. Vzz is the tensor's principal value of largest size. A coupling is the size of eQVzz/h, for the isotope's tabulated quadrupole moment Q (Stone, IAEA, INDC(NDS)-0833, 2021).", "The gradient at Ni is less sure than the known error says. In our repeats of gradients over 0.3 × 10²¹ V/m² that passed our other checks, our DFT code's and VASP's sizes differed by over a quarter at 17 of 48 sites of Ni and 12 of 44 of Ir, against 4% of all others."], "caution": "Some of these results are doubtful; see the notes after them.", "values": {"sites": {"Ca": {"Vzz_1e21_V_per_m2": 0.33, "asymmetry": 0.0, "isotope": "43Ca", "quadrupole_coupling_size_MHz": 0.328, "highest_NQR_line_MHz": 0.07}, "Ni": {"Vzz_1e21_V_per_m2": 1.54, "asymmetry": 0.0, "isotope": "61Ni", "quadrupole_coupling_size_MHz": 6.05, "highest_NQR_line_MHz": 3.03}, "Al": {"Vzz_1e21_V_per_m2": -0.96, "asymmetry": 0.74, "Vzz_axis": "along c", "isotope": "27Al", "quadrupole_coupling_size_MHz": 3.4, "highest_NQR_line_MHz": 0.939}}}, "structure": {"cell": {"a": 5.518, "c": 13.208}, "sites": [["Ca", "6c", 0, 0, 0.3739], ["Ni", "3a", 0, 0, 0], ["Al", "9d", 0.5, 0, 0.5]], "relaxed_in": "r²SCAN", "starting_structure": "a calculated one from the Alexandria database"}, "ground_state": {"method": "r²SCAN", "program": "our DFT code", "energy_above_hull_meV_per_atom": 85, "magnetic_order": "none"}, "notes_on_the_results": {"notes": ["By Löwdin's projections, Al's p orbital along the axis of Vzz holds 0.95 electrons, and the two across it 0.77 each on average. These counts move charge from anions to cations, so they compare only between sites with like neighbours, and to about 0.03 electron. In our tests an imbalance of under 0.2 electron followed the gradient poorly.", "At Ca and Ni, a coarser mesh of k-points may change the gradient by up to a quarter, or by 0.04 × 10²¹ V/m² where it is small.", "The remaining notes are on the crystal's structure and ground state.", "Another structure of this formula, one from Alexandria in space group P6_3/mmc, lies 49 meV per atom below the crystal."]}, "run_times": {"this_property": ["Our DFT code, r²SCAN single point with electric field gradients (6 atoms, 15×15×15 k-mesh): 10 s on 16 vCPUs (Intel Xeon).", "Our DFT code, r²SCAN single point with electric field gradients (6 atoms, 12×12×12 k-mesh): 28 s on 4 vCPUs (Intel Xeon).", "Our DFT code, r²SCAN single point (6 atoms, 9×9×9 k-mesh): 10 s on 4 vCPUs (Intel Xeon).", "Together these used 5.2 vCPU-minutes."]}}